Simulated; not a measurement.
{"formula": "HfSi", "space_group": "Pnma", "property": "dilute substitutional solute", "of": {"solute": "Sb"}, "method": {"name": "r²SCAN supercell, relaxed in a fixed cell and corrected for its strain", "program": "dft", "known_error": "In pure non-magnetic metals, plain r²SCAN missed 22 measured heats of solution by 0.13 eV on average and up to 0.5, 32 changes of volume by 0.6 Å³ and up to 3.8, with transition metals' the worst, and 18 bindings with a vacancy by 0.07 eV and up to 0.2, and all three heats at saturation were 0.3 to 0.7 eV too high; no compound was checked."}, "notes": ["One atom of Sb took the place of one of Si or Hf in a supercell of 48 atoms that repeats every 9.4 Å, and the atoms were relaxed in the fixed cell. Each of two unlike sites was calculated.", "The values leave out spin–orbit coupling."], "values": {"replaces": "Si", "heat_of_solution_from_its_element_eV": 1.12, "chemical_potential_of_the_replaced_atom_for_that_heat_from_its_element_eV": -0.93, "heat_of_solution_at_saturation_eV": 1.58, "change_of_volume_Å3_per_solute_atom": 10.7}, "structure": {"cell": {"a": 6.868, "b": 3.772, "c": 5.226}, "sites": [["Hf", "4c", 0.1755, 0.25, 0.1257], ["Si", "4c", 0.043, 0.25, 0.6392]], "relaxed_in": "r²SCAN", "starting_structure": "a measured one from the Crystallography Open Database"}, "ground_state": {"method": "r²SCAN", "program": "dft", "energy_above_hull_meV_per_atom": 0, "magnetic_order": "none"}, "notes_on_the_results": {"notes": ["Its heat of solution on Si is 1.12 eV, counted from rhombohedral Sb (space group R-3m). That is for the growth of the host that favours the solute most, with a chemical potential, counted from the element at 0 K, of −0.93 eV for Si, in equilibrium with solid Hf₃Si₂ from the Materials Project. The heat would be 3.18 eV on Hf, in the growth that favours each. So those differences needn't be site preferences. The Sb prefers the site of Si to that of Hf by 2.99 eV where the host is grown poorest in Si, and the site of Si to that of Hf by 1.13 eV where it is poorest in Hf. At saturation the heat on Si is 1.58 eV, with chemical potentials, counted from the elements at 0 K, of −0.51 eV for Sb and −0.98 eV for Si, in equilibrium with solid HfSb from the Materials Project. The higher the heat at saturation, the less dissolves.", "With the Sb on Si, relaxing moves the nearest atoms: 2 Si by 0.12 Å outwards; 7 Hf by up to 0.15 Å outwards. The Sb ends 0.11 Å off the site, and as nearest neighbours has 2 Si at 2.64 Å and 7 Hf at 2.75 to 2.97 Å. By the cell's stress and the host's bulk modulus, each atom of Sb would swell the crystal by 10.7 Å³, or 63% of a mean atom's volume. For the fixed cell's strain, 0.05 eV has been taken off its energy there. For a large misfit, larger cells changed the heats by up to 0.2 eV in our three tests, and may change them by more. This state has no moments, and no run started with one on the solute.", "On Hf the Sb would change the volume by +8.9 Å³, and has 7 Si at 2.54 to 3.12 Å and 2 Hf at 3.04 Å.", "No site between the atoms was calculated. Each cell was relaxed again after the Sb had been pushed 0.3 Å off its place, so that no symmetry could hold it. That gained no more than 0.02 eV. A lower form may still have been missed. Zero-point motion and the entropy of vibrations are left out."]}, "run_times": {"this_property": ["Choice of a supercell: 3 s on 16 vCPUs (AMD EPYC).", "r²SCAN single point (8 atoms, 1,080 k-points): 1.8 min on 16 vCPUs (AMD EPYC).", "r²SCAN single point, 2 runs (8 atoms, 1,080 k-points): 80 s to 3.5 min each on 4 vCPUs (Intel Xeon).", "r²SCAN relaxation in a fixed cell, 6 runs (48 atoms, 24 k-points): from 53 s (4 steps) to 75 s (6 steps) on 16 vCPUs (AMD EPYC), summing to 6.4 min.", "r²SCAN single point, 2 runs (48 atoms, 180 k-points): 3.8 to 3.9 min each on 16 vCPUs (AMD EPYC).", "Together these used 4.6 vCPU-hours.", "Its runs, timed or not, include those on the perfect crystal, but not any shared ones behind its elements' energies and its competing phases."]}}